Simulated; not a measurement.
{"formula": "TbCo9Si2", "space_group": "I4_1/amd", "property": "magnetic ground state among collinear orders", "method": {"name": "r²SCAN", "program": "our DFT code", "known_error": "On metals of V to Ni other than oxides and halides in our tests, it told rightly whether a magnet has a net moment or is an antiferromagnet in 82 of 96, made strong magnets' net moments 14% too large on average, and gave moments to 13 of 22 that have no magnetic order. Its competing phases and elements may have used any of our builds. Put on one zero, their energies agreed within 0.13 meV per atom in nine of ten, but about one magnetic run in fifty ended in another state."}, "notes": ["The moments are spins alone, and a site's is that within a sphere whose radius is about 0.4 of its atom's shortest bond.", "A label such as Co1 counts that element's sites, in the structure's order.", "Moments that are too large can reverse the polarisation's sign, as they do in iron.", "Tb is calculated as trivalent, with its 4f electrons held in the core, so their moment and levels are left out. Its PAW file is pslibrary's, regenerated with an added f projector that was set by agreement with VASP.", "r²SCAN puts the magnetic metals Cr, Fe and Co too low in energy beside many of their compounds, so one that has been made can seem unstable, most of all where that element is among its competing phases.", "In our tests r²SCAN made most magnetic metals' net moments too large, a few by over half. A weak moment can be several times too large, and even a large one may not be real."], "caution": "Some of these results are doubtful; see the notes after them.", "structure": {"origin_choice": 2, "cell": {"a": 9.528, "c": 6.458}, "sites": [["Tb", "4a", 0, 0.75, 0.125], ["Co", "4b", 0, 0.25, 0.375], ["Co", "32i", 0.1217, 0.0418, 0.1904], ["Si", "8d", 0, 0, 0.5]], "relaxed_in": "r²SCAN", "starting_structure": "a calculated one from the Materials Project"}, "values": {"magnetic_order_without_4f_moments": "ferromagnetic", "kind_of_order_is_decided_in_this_method": true, "net_moment_without_4f_moments_μB_per_formula_unit": 12.74, "magnetisation_without_4f_moments_T": 1.01, "site_moments_without_4f_moments_μB": {"Tb": -0.19, "Co1": 1.58, "Co2": 1.59, "Si": -0.08}, "spin_polarisation_at_fermi_level_percent_without_4f_moments": -36, "list_of_orders": [{"order": "parallel spins", "energy_meV_per_magnetic_atom": 0}, {"order": "spins opposed in none of the Co2–Co2 pairs at 2.32 Å and 1/3 at 2.44 Å", "energy_meV_per_magnetic_atom": 71}, {"order": "spins opposed in none of the Co2–Co2 pairs at 2.32 Å and half at 2.44 Å", "energy_meV_per_magnetic_atom": 88}, {"order": "spins opposed in none of the Co2–Co2 pairs at 2.32 Å and 2/3 at 2.44 Å", "energy_meV_per_magnetic_atom": 96}, {"order": "spins opposed in all of the Co2–Co2 pairs at 2.32 Å and none at 2.44 Å", "energy_meV_per_magnetic_atom": 143}]}, "ground_state": {"method": "r²SCAN", "program": "our DFT code", "energy_above_hull_meV_per_atom": 94}, "notes_on_the_results": {"notes": ["By their coarse meshes of k-points, the list's energies can be several meV off.", "The polarisation is averaged over about 0.1 eV, and is negative since it favours the minority spin.", "This is the lowest state found from 12 collinear starts. The list's distances and energies, per Co, are from rougher runs with fewer k-points, on the structure relaxed from parallel spins. With the two compared states relaxed and with the full k-points, the best other state lies 64 meV per Co higher. The list leaves out further states, from +148 up."]}}